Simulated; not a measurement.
{"formula": "Ag9In2Ga", "space_group": "P4/mmm", "property": "electric field gradients and quadrupole couplings", "method": {"name": "r²SCAN", "program": "dft", "known_error": "In our tests on 74 crystals, 83 quadrupole couplings of various elements lay typically 10% from the measured ones, and within 25% four times in five, though small ones can be far off."}, "notes": ["Spin–orbit coupling is left out, which can move the gradients at and beside In. In our tests it moved some heavy elements' by next to nothing, and Bi's in Bi₂Se₃ by over half."], "caution": "Some of these results are doubtful; see the notes after them.", "structure": {"cell": {"a": 4.136, "c": 12.545}, "sites": [["Ag", "1a", 0, 0, 0], ["Ag", "2e", 0, 0.5, 0.5], ["Ag", "2g", 0, 0, 0.3292], ["Ag", "4i", 0, 0.5, 0.1594], ["In", "2h", 0.5, 0.5, 0.3302], ["Ga", "1c", 0.5, 0.5, 0]], "relaxed_in": "r²SCAN", "starting_structure": "a calculated one from the Alexandria database"}, "values": {"sites": null}, "ground_state": {"method": "r²SCAN", "program": "dft", "energy_above_hull_meV_per_atom": 22, "magnetic_order": "none"}, "notes_on_the_results": {"notes": ["The gradients are for atoms at rest. Vzz is the tensor's principal value of largest size, in 10²¹ V/m², and η its asymmetry. C_Q is the size of eQVzz/h, for ⁶⁹Ga, which has spin 3/2 and Q = +171 mb (Stone, IAEA, INDC(NDS)-0833, 2021). A site's number counts its element's sites in the structure's order. None is given as a value, since a gradient at Ga didn't settle.", "The gradient at Ga didn't settle, since its Vzz of about +0.01 changes by 0.30 on a coarser mesh of k-points.", "Vzz at other sites: Ag1 −3.20, Ag2 −2.59, Ag3 −2.91, Ag4 −3.12, In +0.04. Vzz at In is unsure, since it changes much with the k-points.", "At another element's site that isn't called unsure, a coarser mesh of k-points may change the gradient by up to a quarter, or by 0.04 × 10²¹ V/m² where it is small."]}, "run_times": {"this_property": ["r²SCAN single point with electric field gradients (12 atoms, 864 k-points): 13 s on 16 vCPUs (AMD EPYC).", "r²SCAN single point with electric field gradients (12 atoms, 392 k-points): 30 s on 4 vCPUs (AMD EPYC).", "Together these used 5.5 vCPU-minutes."]}}